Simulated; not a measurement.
{"formula": "PtTiS4", "space_group": "C2/m", "property": "one free layer's structure and bands, and the energy to peel it off the crystal", "method": {"name": "r²SCAN+rVV10, with HSE06 for the gap that is marked so", "program": "dft", "known_error": "In our tests its exfoliation energies lay within the wide scatter of measurements for three crystals and 35% under the one measurement for a fourth, the gaps of 11 monolayers were on average a fifth narrower than tunnelling spectra give on a substrate (which itself narrows them), and the ionisation energies of three dichalcogenides were within 0.15 eV of the usual values on a substrate, so that with the narrow gaps their affinities came out 0.4 to 0.6 eV too large, while wide-gap BN's ionisation energy was 1.5 eV too small. Those tests were all without HSE06."}, "notes": ["The layer's other figures leave out spin–orbit coupling.", "The shortest contact between the crystal's layers is S–S.", "The layer was relaxed with about 14 Å of vacuum between its images, keeping its symmetry, and wasn't tested for distortions or unstable vibrations. Its cell is converged to about 0.3% by its stress, with any steps made between relaxations in fixed cells.", "The space group and the ground state are the bulk crystal's, as are the sizes of the errors in the later notes, though their warnings about the method hold for the layer too."], "caution": "Some of these results are doubtful; see the notes after them.", "values": {"exfoliation_energy_meV_per_Å2": 20.2, "exfoliation_energy_meV_per_atom": 69, "exfoliation_energy_from_a_better_stacking_meV_per_Å2": 20.7, "layer_band_gap_eV": 0.76, "layer_gap_is_direct": null, "layer_least_direct_gap_eV": 0.84, "layer_least_direct_gap_at": "Γ", "layer_band_gap_hse06_eV": 1.32, "layer_band_gap_with_spin_orbit_eV": 0.77, "layer_ionisation_energy_eV": 6.22, "layer_electron_affinity_eV": 5.46, "layer_magnetic_order": "none", "layer_thickness_between_outermost_nuclei_Å": 2.82, "layer_strain_when_freed_percent": {"least": -0.4, "greatest": -0.1}, "layer_spacing_in_the_crystal_Å": 5.73, "shortest_contact_between_layers_Å": 3.5}, "structure": {"free_layer": {"layer_group_in_its_standard_setting": "p2/m11", "cell": {"a": 3.471, "b": 5.831, "gamma": 90.0}, "columns": ["element", "x", "y", "height_Å"], "atoms": [["Pt", 0.0, 0.0, 0.0], ["Ti", 0.5, 0.5, 0.0], ["S", 0.0, 0.6651, -1.411], ["S", 0.5, 0.1557, -1.373], ["S", 0.5, 0.8443, 1.373], ["S", 0.0, 0.3349, 1.411]], "relaxed_in": "r²SCAN+rVV10"}, "bulk_crystal": {"cell": {"a": 12.703, "b": 3.473, "c": 5.854, "beta": 115.46}, "sites": [["Pt", "2a", 0, 0, 0], ["Ti", "2d", 0, 0.5, 0.5], ["S", "4i", 0.1222, 0, 0.449], ["S", "4i", 0.3803, 0, 0.0444]], "relaxed_in": "r²SCAN+rVV10", "starting_structure": "a calculated one from the Open Quantum Materials Database"}}, "ground_state": {"method": "r²SCAN+rVV10", "program": "dft", "energy_above_hull_meV_per_atom": 81, "magnetic_order": "none"}, "notes_on_the_results": {"notes": ["By an estimate from runs of rigid layers, the crystal would gain 0.5 meV/Å² by sliding its layers to another stacking.", "The layer's gap comes out indirect, with its valence top at Γ and its conduction bottom at a point 0.5 of the way from Γ to S, but by under 0.1 eV, too little for the method to settle.", "In HSE06, by the DFT code, at the same positions and without spin–orbit coupling, the layer's gap is 1.32 eV, direct or nearly so. The crystal's gap in HSE06 is 1.13 eV.", "In the DFT code's r²SCAN+rVV10, the layer's gap is 0.77 eV with spin–orbit coupling and 0.76 eV without.", "The remaining notes are on the crystal's structure and ground state.", "In r²SCAN+rVV10, a gap as narrow as this crystal's is often half the real one, or less."]}, "run_times": {"this_property": ["r²SCAN+rVV10 single point, 11 runs (6 atoms): from 8 s to 27 s (both of those: 378 k-points) on 4 vCPUs, summing to 3.7 min.", "r²SCAN+rVV10 single point (6 atoms, 378 k-points): 8 s on 16 vCPUs (Intel Xeon).", "r²SCAN+rVV10 relaxation in a fixed cell, 4 runs (6 atoms, 54 k-points, cell with vacuum, 4 steps): 5 to 7 s each on 16 vCPUs (AMD EPYC), summing to 24 s.", "r²SCAN+rVV10 single point with band energies, 2 runs (6 atoms, 54 k-points, bands at 114 k-points, cell with vacuum): 5 to 7 s each on 16 vCPUs (AMD EPYC).", "r²SCAN+rVV10 single point with band energies, 2 runs (6 atoms, 54 k-points, bands at 55 k-points, cell with vacuum): 19 to 24 s each on 4 vCPUs (Intel Xeon).", "HSE06 single point with band energies (6 atoms, 70 k-points, bands at 9 k-points): 26 s on 32 vCPUs (Intel Xeon).", "HSE06 single point with band energies (6 atoms, 135 k-points, bands at 5 k-points): 10 s on 16 vCPUs (AMD EPYC).", "r²SCAN+rVV10+SOC single point with band energies (6 atoms, 30 k-points, bands at 12 k-points): 6 s on 16 vCPUs (AMD EPYC).", "Together these used 47 vCPU-minutes."]}}